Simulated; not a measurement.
{"formula": "EuNi2P4", "space_group": "Fddd", "property": "surface energy and work function", "of": {"face": "(0 1 0)", "termination": "2 P, with EuNi2 at 0.54 Å beneath it as cut"}, "method": {"name": "r²SCAN on a slab", "program": "dft", "known_error": "In our r²SCAN tests on four faces of Fe and Ni, work functions were 0.25 to 1.0 eV too low, and Fe's mean surface energy matched measurement; other magnets' are untested."}, "notes": ["The slab was started in the crystal's magnetic order, and no other was tried at the face.", "The surface stress is rough: in our test on one face of a metal, it went from 0.8 to 1.9 N/m with the mesh and the thickness.", "The moments are sizes, for each element's outermost atoms, however deep those lie. Each is within a sphere whose radius is about 0.4 of its atom's shortest bond, so a change in that bond at the face changes the value by that alone.", "The cut breaks 20.4 Eu–P (3.08 to 3.57 Å), 8.2 Ni–P (2.20 Å) and 4.1 Ni–Ni (2.67 Å) bonds per nm², for the two new faces together.", "The slab is bare and stoichiometric. A learned potential (PET-OMat) chose its cut and starting positions, from which r²SCAN relaxed it. A reconstruction may have been missed, and no other thickness was tried.", "The remaining notes are on the crystal's structure and ground state.", "r²SCAN puts Eu's filled 4f levels too high, which narrows the gap of a compound of divalent Eu or closes it, and its volume can be 5% too small.", "r²SCAN can choose the wrong magnetic order in a metal."], "caution": "The crystal's structure or ground state is in some doubt; see the notes after the results.", "structure": {"origin_choice": 2, "cell": {"a": 5.163, "b": 9.336, "c": 18.961}, "sites": [["Eu", "8a", 0.125, 0.125, 0.125], ["Ni", "16g", 0.125, 0.125, 0.5042], ["P", "32h", 0.064, 0.317, 0.569]], "relaxed_in": "r²SCAN", "starting_structure": "a calculated one from the Open Quantum Materials Database", "slab": {"atoms": 84, "thickness_A": 14.0, "surface_cell": {"a": 9.83, "b": 10.33, "gamma": 105.2}}}, "values": {"surface_energy_J_per_m2": 1.11, "work_function_eV": 3.92, "tensile_surface_stress_averaged_over_directions_N_per_m": 0.5, "outer_atoms_move_out_from_slab_middle_A": {"P": 0.07}, "moment_within_spheres_of_topmost_atoms_μB": {"Eu": 6.84}, "their_moment_within_spheres_in_the_crystal_μB": {"Eu": 6.74}}, "ground_state": {"method": "r²SCAN", "program": "dft", "energy_above_hull_meV_per_atom": 0, "magnetic_order": "antiferromagnetic", "kind_of_order_is_decided_in_this_method": false}, "notes_on_the_results": {"notes": ["The remaining notes are on the crystal's structure and ground state.", "The magnetic order is undecided, since the lowest states are too close to rank with confidence."]}, "run_times": {"this_property": ["The learned potential PET-OMat, first guess at the structure, which DFT may not use (28 atoms): 9 s on 4 vCPUs (AMD EPYC).", "The learned potential PET-OMat, screening and relaxations of candidate slabs, 5 runs: from 68 s (at most 96 atoms, 1 face) to 2.7 min (at most 96 atoms, 8 faces) on 16 vCPUs, summing to 9.9 min.", "r²SCAN relaxation in a fixed cell, 4 runs (spin-polarised, cell with vacuum, 5 steps): from 4.5 min to 7.7 min (both of those: 56 atoms, 28 k-points) on 16 vCPUs (AMD EPYC), summing to 22 min.", "r²SCAN single point, 7 runs (spin-polarised): from 3.2 min (28 atoms, 462 k-points) to 7.2 min (56 atoms, 66 k-points, cell with vacuum) on 16 vCPUs (AMD EPYC), summing to 38 min.", "Together these used 19 vCPU-hours.", "These runs were for 4 cuts of its faces together."]}}